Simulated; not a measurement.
{"fragment": "CH3CCH2", "formula": "C3H5", "face": "C54-TiSi₂(111)", "about": "Part of a network of reactions for the thermal atomic layer deposition of TiSi2 on itself. The slab was cut from the crystal at rev-vdW-DF2's lattice (a = 4.805, b = 8.267, c = 8.541 Å), and is 6.9 Å thick, with its lowest 42% of atoms held and Si outermost. In rev-vdW-DF2 it had the lowest surface energy of 26 endings of 9 low-index faces that aren't polar, each in its smallest cell, at chemical potentials midway between those of the film's equilibria with its two neighbouring solids. In rev-vdW-DF2's tests of this slab with Cl, CO and an adatom, a finer k-mesh than the energies' moved an energy of adsorption by up to 0.01 eV (1.1%), a wider cell (where the site was the same) by 0.006 eV (0.5%), and more held layers by 0.04 eV (3.5%), where the percentages are of those energies' mean size. The film is taken to be this form of the crystal, though it may grow in another, or be amorphous.", "method": "Plane-wave PAW DFT. rev-vdW-DF2 made the structures and vibrations, from starts that learned potentials proposed, and r²SCAN+rVV10, optB88-vdW and RPBE are single points on those structures. optB88-vdW is close kin to rev-vdW-DF2, so their agreement shows little, and RPBE has no dispersion, so it binds large fragments too weakly. A star marks what is adsorbed. Each fragment is alone in its cell on a clean face, where a film that grows is crowded and rough. Energies are electronic, with no zero-point energy unless they say so. The slab is Ti24Si48, with its lowest 30 atoms held, in a cell of 1.36 nm² by 22.5 Å, with a dipole correction. Its k-mesh is 2×2 shifted for structures and 3×3 for energies, which are extrapolated from a Gaussian smearing of 0.2 eV. Each energy had a search for lower electronic states. rev-vdW-DF2's also tested for a magnet, and the other methods have spin only where it found one. Free molecules and solids were relaxed in rev-vdW-DF2 too, in cells and meshes of their own, and each method has one cutoff for them and the slab. Atoms count as bonded within 1.22 times the sum of their covalent radii plus 0.1 Å, and hollows of different stacking aren't told apart. Wavenumbers are with the slab held still, so by the reduced mass the stretch of a bond to one of its atoms is too low, by up to about half where that atom is much the lighter.", "search": "The learned potential PET-MAD relaxed 112 starts, which were made by docking it at random sites. It then tried 64 changes to the lowest. Another learned potential relaxed 144 more starts. DFT relaxed 4 of the proposed structures.", "known_errors": ["Against 9 binding energies of H, O and small molecules on Ru, Rh and Ir, derived from measurements, the mean absolute error was 0.33 eV (29% of the mean size) in rev-vdW-DF2, 0.49 (43%) in r²SCAN+rVV10, 0.33 (29%) in optB88-vdW and 0.29 (25%) in RPBE. In rev-vdW-DF2, all of them were too strong. RPBE's error is mostly that of NH₃ and two alkanes, which it binds too weakly or not at all. In rev-vdW-DF2, 7 differences between them of over 0.2 eV (0.61 on average) were 25% off, and 100% had the right sign. So rev-vdW-DF2 missed our pass mark (0.2 eV and 25%, with differences under 50% off and 85% right in sign). Trends between faces are barely tested. No measured case had a halogen, a precursor or a large ligand, or was on Mo or a compound.", "A random 75 early fragments were searched again, about three times as hard and from another seed. In rev-vdW-DF2 that found a state over 0.1 eV lower (3% of a mean formation energy) in 6 of them, by at most 0.8 eV. The larger ones among them had had about 50 to 65 starts on PET-MAD, where later ones have 112."], "formation_energy_eV": {"reaction": "3 CH4(g) → CH3CCH2* + 3.5 H2(g)", "rev-vdW-DF2": 2.27, "r²SCAN+rVV10": 2.56, "optB88-vdW": 2.28, "RPBE": 3.34, "range": "1.07 eV, 41% of their mean size (0.29 eV without RPBE)", "signs": "agree"}, "in_rev-vdW-DF2": {"bonded": "C to 1 Si and 1 Ti (×2)", "bonds_to_the_slab_Å": {"C1–Si(s)": [2.11], "C1–Ti(s)": [2.43], "C4–Si(s)": [1.83], "C4–Ti(s)": [2.26]}, "own_bonds_Å": {"C1–H2": 1.11, "C1–H3": 1.1, "C1–C4": 1.48, "C4–C5": 1.51, "C5–H6": 1.1, "C5–H7": 1.1, "C5–H8": 1.1}, "bader_charge_e": -1.39, "bader_charges_e": {"C1": -0.51, "H2": 0.04, "H3": 0.03, "C4": -0.99, "C5": 0.04, "H6": 0.0, "H7": 0.0, "H8": -0.0}, "work_function_eV": {"clean": 4.68, "with_it": 4.43}, "d_band_centre_of_the_bonded_atoms_when_clean_eV": 1.13, "largest_move_of_a_slab_atom_Å": 0.43, "wavenumbers_cm-1": "128 165 206 244 282 293 448 526 668 902 973 998 1002 1137 1171 1350 1377 1419 1429 2859 2903 2949 2982 2989", "poses_and_their_eV_above_it_on_the_structures_mesh": [["C to 1 Si and 1 Ti (×2)", 0.0], ["C to 1 Si and 1 Ti (×2)", 0.38]], "structure_Å": "C1 0.00 0.00 1.20; H2 0.31 -1.01 1.54; H3 0.52 0.76 1.79; C4 -1.47 0.17 1.14; C5 -2.14 1.04 2.18; H6 -3.18 1.27 1.90; H7 -2.17 0.53 3.16; H8 -1.61 1.99 2.31; Ti(s) -0.83 0.93 -0.89; Si(s) 1.06 -0.57 -0.54; Si(s) -2.36 -1.07 0.14"}, "run_times": ["a search for a fragment's poses with the learned potential PET-MAD (80 atoms): 405 s on 16 vCPUs (Intel Xeon).", "relaxations with a learned potential, and not DFT (80 atoms): 23 s on one shared H100.", "rev-vdW-DF2 relaxation of a slab, 5 runs (72 to 80 atoms): 25 to 295 s each on 16 vCPUs (AMD EPYC, Intel Xeon).", "rev-vdW-DF2 single point on a slab, with a search for lower electronic states, 3 runs (72 to 80 atoms): 15 to 256 s each on 16 vCPUs (AMD EPYC, Intel Xeon).", "r²SCAN+rVV10 single point on a slab, with a search for lower electronic states, 2 runs (72 to 80 atoms): 68 to 121 s each on 16 vCPUs (AMD EPYC).", "optB88-vdW single point on a slab, with a search for lower electronic states, 2 runs (72 to 80 atoms): 23 to 32 s each on 16 vCPUs (AMD EPYC).", "RPBE single point on a slab, with a search for lower electronic states, 2 runs (72 to 80 atoms): 31 to 64 s each on 16 vCPUs (AMD EPYC, Intel Xeon).", "rev-vdW-DF2 force constants of an adsorbate by finite differences in the DFT code, 2 runs (80 atoms): 260 to 274 s each on 16 vCPUs (AMD EPYC)."]}